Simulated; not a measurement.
{"material": "TiPt3", "space_group": "P6_3/mmc (194)", "method": "Plane-wave PAW DFT in our DFT code, on a perfect, fully ordered crystal, which may really be disordered, or stable only at another pressure or temperature. The main method, r²SCAN, relaxed it at 0 K within its space group, and searched its primitive cell for a lower electronic or magnetic state. Its Fermi surface is in r²SCAN, PBEsol, LAK (the meta-GGA of Lebeda, Aschebrock and Kümmel), HSE06 and r²SCAN with spin–orbit coupling, all from that structure and any moments, with no further search. Spin–orbit coupling is left out unless it's named. The interpolated bands were cut into sheets at a row of energies, for a thermal mean at 295 K, and Chambers's formula was summed over the electrons' semiclassical orbits on them, without magnetic breakdown. Except in any section on phonons, the scattering isn't calculated. Every state is assumed to have either the same mean free path λ or the same relaxation time, whose size then cancels from the weak-field Hall coefficient. In r²SCAN, PBEsol, LAK and r²SCAN with spin–orbit coupling the sheets are the program's coarser ones, since the run with the usual ones failed. The Hall tensors for assumed scattering in r²SCAN, PBEsol, LAK, HSE06 and r²SCAN with spin–orbit coupling, at 295 K, and any bands' parts of them, come instead from further runs, in which our own code summed the weak-field limit of Chambers's formula over the sheets' triangles, with no orbits. Those sheets were cut at the usual accuracy.", "definitions": "The Hall tensor R is that of E = (R B) × J, and is negative for electrons. Its mean is a third of its trace. The Hall density is 1/|eR|, from that mean, and counts the carriers only for a single round pocket. ρλ is the resistivity times an equal path, and its mean is that of the mean conductivity. The Hall mobility is the size of the mean R over the mean resistivity, so in an anisotropic metal it mixes directions. It's left out where the anisotropy is extreme, or puts it above the mobility for every choice of axes. The ballistic conductance is per area of the named plane. x lies along a, y in the plane of a and b, and z at right angles to both.", "tests": "Our tests, as shares of a Hall tensor's largest component (or of 0.5e-10 m³/C, if that is more), for assumed scattering: in the main method, finer meshes and sheets moved about 4,000 metals' tensors at 0 K by a median 0.3%, about one in 100 by over 10%, and the worst by 56%. Our own sum over the triangles stands in for the orbits where the usual sheets failed, where ρλ differs over tenfold between directions, or where the tensors at 0 and 295 K lie very far apart. In PBEsol, VASP with BoltzTraP2 repeated 131 cells of up to 8 atoms within a median 2.5% for equal paths and 5% for equal times, though a tenth were over about 20% off, and the worst 73%. The finer settings moved the mean transverse magnetoresistance at 100 T nm by a median 0.3% of itself and up to 20%, where it's over 0.001%. HSE06's k-mesh is twice as coarse as the others', and neither it nor the phonons' meshes were tested.", "lab_check": "Our Hall coefficients missed their lab check, which was fixed beforehand for equal paths. In 15 nonmagnetic compounds at room temperature, two of them silicides and none an aluminide, the main method's differed from the measured ones by a median 59%, with one sign wrong, and 5 of 14 elements' signs were wrong too. For equal times the compounds' differed by 57%, with no sign wrong. With the phonons' own scattering they differed by 39%, with no sign wrong, in the 14 that gave a value. Most of the measurements are of films or were read off figures, and three doubtful ones were left out. Other studies of three of our worst misses, which we looked for only afterwards, differ from those used by up to tenfold and lie nearer to ours, so these figures may overstate our errors up to twofold.", "series": ["The Pt–Ti system: Hall coefficients", "Crystals in P6_3/mmc with 6+6 Pt and 2+2 X in the primitive cell: Hall coefficients", "Crystals in P6_3/mmc with 2+2 Ti and 6+6 X in the primitive cell: Hall coefficients"], "with_the_phonons'_scattering": "Its phonons weren't calculated, so its stability is unchecked too.", "Hall_coefficient_at_295_K_for_assumed_scattering_1e-10_m3_C": {"r²SCAN": {"equal_mean_free_paths": {"field along a": 3.52, "field along c": 78.8, "mean": 28.6}, "equal_relaxation_times": {"field along a": 78.6, "field along c": 165.0, "mean": 107.0}}, "PBEsol": {"equal_mean_free_paths": {"field along a": 8.55, "field along c": 45.3, "mean": 20.8}, "equal_relaxation_times": {"field along a": 78.2, "field along c": 149.0, "mean": 102.0}}, "LAK": {"equal_mean_free_paths": {"field along a": 6.1, "field along c": 93.2, "mean": 35.1}, "equal_relaxation_times": {"field along a": 69.9, "field along c": 157.0, "mean": 98.9}}, "HSE06": {"equal_mean_free_paths": {"field along a": -9.78, "field along c": 82.2, "mean": 20.9}, "equal_relaxation_times": {"field along a": 120.0, "field along c": 247.0, "mean": 162.0}}, "r²SCAN with spin–orbit coupling": {"equal_mean_free_paths": {"field along a": -2.3, "field along c": 79.0, "mean": 24.8}, "equal_relaxation_times": {"field along a": 60.1, "field along c": 201.0, "mean": 107.0}}}, "its_mean_for_equal_paths": {"sign": "All 5 methods with a value have it positive, though they share that assumption.", "range_across_methods_1e-10_m3_C": 14.3, "as_percent_of_their_mean_size": 55.0}, "from_that_mean": {"r²SCAN": {"sign": "as of holes", "Hall_density_1e22_per_cm3": 0.218, "Hall_density_per_atom": 0.0329, "Hall_mobility_for_each_nm_of_path_cm2_V_s": 3.97}, "PBEsol": {"sign": "as of holes", "Hall_density_1e22_per_cm3": 0.3, "Hall_density_per_atom": 0.0452, "Hall_mobility_for_each_nm_of_path_cm2_V_s": 3.14}, "LAK": {"sign": "as of holes", "Hall_density_1e22_per_cm3": 0.178, "Hall_density_per_atom": 0.0268, "Hall_mobility_for_each_nm_of_path_cm2_V_s": 5.23}, "HSE06": {"sign": "as of holes", "Hall_density_1e22_per_cm3": 0.299, "Hall_density_per_atom": 0.0451, "Hall_mobility_for_each_nm_of_path_cm2_V_s": 1.82}, "r²SCAN with spin–orbit coupling": {"sign": "as of holes", "Hall_density_1e22_per_cm3": 0.252, "Hall_density_per_atom": 0.0379, "Hall_mobility_for_each_nm_of_path_cm2_V_s": 2.97}}, "by_band_in_r²SCAN_for_equal_paths": {"about": "The bands near the Fermi level, upwards in energy, but for those with next to no part. Two that a screw axis sticks together on a face of the zone count as one.", "bands": [{"percent_of_the_conductivity": 0.0, "part_of_the_mean_Hall_coefficient_1e-10_m3_C": 0.048}, {"percent_of_the_conductivity": 8.3, "part_of_the_mean_Hall_coefficient_1e-10_m3_C": 17.2}, {"percent_of_the_conductivity": 45.4, "part_of_the_mean_Hall_coefficient_1e-10_m3_C": 42.0}, {"percent_of_the_conductivity": 46.3, "part_of_the_mean_Hall_coefficient_1e-10_m3_C": -30.7}]}, "magnetoresistance": {"about": "The rise of the resistivity in a field, in % and to no finer than 0.001, for equal paths. It depends only on the field times the path. A mean is over fields and currents along x, y and z. These values have no lab check.", "transverse_mean": {"r²SCAN": {"100 T nm": 3.3, "1000 T nm": 100.0}, "PBEsol": {"100 T nm": 4.1, "1000 T nm": 120.0}, "LAK": {"100 T nm": 3.2, "1000 T nm": 93.0}, "HSE06": {"100 T nm": 2.7, "1000 T nm": 110.0}, "r²SCAN with spin–orbit coupling": {"100 T nm": 2.9, "1000 T nm": 92.0}}, "longitudinal_mean": {"r²SCAN": {"100 T nm": 0.62, "1000 T nm": 9.1}, "PBEsol": {"100 T nm": 0.83, "1000 T nm": 11.0}, "LAK": {"100 T nm": 0.74, "1000 T nm": 9.8}, "HSE06": {"100 T nm": 0.42, "1000 T nm": 5.2}, "r²SCAN with spin–orbit coupling": {"100 T nm": 0.63, "1000 T nm": 9.2}}, "in_r²SCAN_at_100_T_nm": {"field along x": {"current along x": 0.81, "current along y": 2.7, "current along z": 3.7}, "field along y": {"current along x": 2.7, "current along y": 0.82, "current along z": 3.7}, "field along z": {"current along x": 3.5, "current along y": 3.5, "current along z": 0.24}}}, "Fermi_surface": {"r²SCAN": {"rho_lambda_1e-16_ohm_m2": {"along a": 92.4, "along c": 50.1, "mean": 72.1}, "mean_speed_1e5_m_s": 3.59, "ballistic_conductance_1e15_S_m2": {"(0001)": 0.126, "(10-10)": 0.086, "(11-20)": 0.086, "(10-11)": 0.101}}, "PBEsol": {"rho_lambda_1e-16_ohm_m2": {"along a": 78.2, "along c": 50.6, "mean": 66.2}, "mean_speed_1e5_m_s": 3.04, "ballistic_conductance_1e15_S_m2": {"(0001)": 0.126, "(10-10)": 0.0982, "(11-20)": 0.0984, "(10-11)": 0.111}}, "LAK": {"rho_lambda_1e-16_ohm_m2": {"along a": 88.4, "along c": 45.4, "mean": 67.2}, "mean_speed_1e5_m_s": 3.65, "ballistic_conductance_1e15_S_m2": {"(0001)": 0.138, "(10-10)": 0.0907, "(11-20)": 0.0909, "(10-11)": 0.108}}, "HSE06": {"rho_lambda_1e-16_ohm_m2": {"along a": 193.0, "along c": 63.6, "mean": 115.0}, "mean_speed_1e5_m_s": 4.89, "ballistic_conductance_1e15_S_m2": {"(0001)": 0.0952, "(10-10)": 0.0464, "(11-20)": 0.047, "(10-11)": 0.0606}}, "r²SCAN with spin–orbit coupling": {"rho_lambda_1e-16_ohm_m2": {"along a": 117.0, "along c": 53.1, "mean": 83.5}, "mean_speed_1e5_m_s": 2.52, "ballistic_conductance_1e15_S_m2": {"(0001)": 0.118, "(10-10)": 0.0701, "(11-20)": 0.0711, "(10-11)": 0.086}}}, "at_0_K": {"Hall_coefficient_1e-10_m3_C": {"r²SCAN": {"equal_mean_free_paths": {"field along a": -8.84, "field along c": 210.0, "mean": 64.1}, "equal_relaxation_times": {"field along a": 93.1, "field along c": 241.0, "mean": 142.0}}, "PBEsol": {"equal_mean_free_paths": {"field along a": -5.78, "field along c": 241.0, "mean": 76.5}, "equal_relaxation_times": {"field along a": 106.0, "field along c": 281.0, "mean": 164.0}}, "LAK": {"equal_mean_free_paths": {"field along a": -5.3, "field along c": 184.0, "mean": 57.9}, "equal_relaxation_times": {"field along a": 80.6, "field along c": 201.0, "mean": 121.0}}, "HSE06": {"equal_mean_free_paths": {"field along a": -16.2, "field along c": 76.4, "mean": 14.6}, "equal_relaxation_times": {"field along a": 119.0, "field along c": 251.0, "mean": 163.0}}, "r²SCAN with spin–orbit coupling": {"equal_mean_free_paths": {"field along a": -12.1, "field along c": 124.0, "mean": 33.4}, "equal_relaxation_times": {"field along a": 76.8, "field along c": 268.0, "mean": 141.0}}}, "largest_change_of_a_component_with_finer_meshes_and_sheets_in_r²SCAN": {"equal_mean_free_paths": {"1e-10_m3_C": 0.21, "percent_of_the_largest_component": 0.1}, "equal_relaxation_times": {"1e-10_m3_C": 0.45, "percent_of_the_largest_component": 0.2}}}, "copper_calculated_likewise": {"Hall_coefficient_at_295_K_1e-10_m3_C": {"with_the_phonons'_scattering": {"r²SCAN": -0.399, "PBEsol": -0.389, "RPBE": -0.477}, "equal_mean_free_paths": {"r²SCAN": -0.357, "PBEsol": -0.358, "LAK": -0.35, "HSE06": -0.375}, "equal_relaxation_times": {"r²SCAN": -0.452, "PBEsol": -0.453, "LAK": -0.444, "HSE06": -0.472}}, "transverse_magnetoresistance_at_100_T_nm_percent": {"r²SCAN": 0.027, "PBEsol": 0.027, "LAK": 0.027, "HSE06": 0.028}}, "structure_in_r²SCAN": {"conventional_cell": {"lengths_A": [5.5503, 5.5503, 9.041], "angles_deg": [90.0, 90.0, 120.0]}, "primitive_vectors_A": [[5.5503, 0.0, 0.0], [-2.7751, 4.8067, 0.0], [0.0, 0.0, 9.041]], "fractional_sites": [["Ti", 0.0, 0.0, 0.0], ["Ti", 0.0, 0.0, 0.5], ["Ti", 0.3333, 0.6667, 0.25], ["Ti", 0.6667, 0.3333, 0.75], ["Pt", 0.5, 0.0, 0.0], ["Pt", 0.0, 0.5, 0.0], ["Pt", 0.5, 0.5, 0.0], ["Pt", 0.5, 0.0, 0.5], ["Pt", 0.0, 0.5, 0.5], ["Pt", 0.5, 0.5, 0.5], ["Pt", 0.8332, 0.6663, 0.25], ["Pt", 0.3337, 0.1668, 0.25], ["Pt", 0.8332, 0.1668, 0.25], ["Pt", 0.1668, 0.3337, 0.75], ["Pt", 0.6663, 0.8332, 0.75], ["Pt", 0.1668, 0.8332, 0.75]]}, "run_times": ["r²SCAN relaxation of the crystal, with a search for lower electronic states, in our DFT code (16 atoms): 548 s on 32 vCPUs (Intel Xeon).", "r²SCAN Fermi sheets at 295 K, with their orbits in a magnetic field, in our DFT code, in which at least one calculation stopped for want of memory: 105 s on 16 vCPUs (AMD EPYC).", "r²SCAN Fermi sheets at 295 K, with their orbits in a magnetic field, in our DFT code (16 atoms): 73 s on 16 vCPUs (AMD EPYC).", "r²SCAN Fermi sheets at 0 K, with their orbits in a magnetic field, in our DFT code, 2 runs (16 atoms): 71 to 104 s each on 16 vCPUs (AMD EPYC 9755, Intel Xeon).", "PBEsol Fermi sheets at 295 K, with their orbits in a magnetic field, in our DFT code, in which at least one calculation stopped for want of memory: 173 s on 16 vCPUs (Intel Xeon).", "PBEsol Fermi sheets at 295 K, with their orbits in a magnetic field, in our DFT code (16 atoms): 47 s on 16 vCPUs (AMD EPYC 9R45).", "PBEsol Fermi sheets at 0 K, with their orbits in a magnetic field, in our DFT code (16 atoms): 66 s on 16 vCPUs (Intel Xeon).", "LAK Fermi sheets at 295 K, with their orbits in a magnetic field, in our DFT code, in which at least one calculation stopped for want of memory: 183 s on 16 vCPUs (Intel Xeon).", "LAK Fermi sheets at 295 K, with their orbits in a magnetic field, in our DFT code (16 atoms): 125 s on 16 vCPUs (Intel Xeon).", "LAK Fermi sheets at 0 K, with their orbits in a magnetic field, in our DFT code (16 atoms): 85 s on 16 vCPUs (AMD EPYC 9755).", "HSE06 Fermi sheets at 295 K, with their orbits in a magnetic field, in our DFT code (16 atoms): 409 s on 16 vCPUs (Intel Xeon).", "HSE06 Fermi sheets at 0 K, with their orbits in a magnetic field, in our DFT code (16 atoms): 137 s on 16 vCPUs (Intel Xeon).", "r²SCAN with spin–orbit coupling Fermi sheets at 295 K, with their orbits in a magnetic field, in our DFT code, in which at least one calculation stopped for want of memory: 397 s on 16 vCPUs (Intel Xeon).", "r²SCAN with spin–orbit coupling Fermi sheets at 295 K, with their orbits in a magnetic field, in our DFT code (16 atoms): 116 s on 16 vCPUs (Intel Xeon).", "r²SCAN with spin–orbit coupling Fermi sheets at 0 K, with their orbits in a magnetic field, in our DFT code (16 atoms): 208 s on 16 vCPUs (AMD EPYC 9755).", "r²SCAN Fermi sheets at 295 K, for the sum over their triangles, in our DFT code (16 atoms): 455 s on 16 vCPUs (AMD EPYC).", "PBEsol Fermi sheets at 295 K, for the sum over their triangles, in our DFT code (16 atoms): 907 s on 16 vCPUs (Intel Xeon).", "LAK Fermi sheets at 295 K, for the sum over their triangles, in our DFT code (16 atoms): 554 s on 16 vCPUs (AMD EPYC).", "HSE06 Fermi sheets at 295 K, for the sum over their triangles, in our DFT code (16 atoms): 273 s on 16 vCPUs (AMD EPYC).", "r²SCAN with spin–orbit coupling Fermi sheets at 295 K, for the sum over their triangles, in our DFT code (16 atoms): 1,305 s on 16 vCPUs (Intel Xeon)."]}